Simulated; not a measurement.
{"formula": "Hf3CrCo8", "space_group": "R3m", "property": "plasma frequency and Fermi velocity", "method": {"name": "r²SCAN", "program": "The DFT code and BoltzTraP2 26.3.1", "known_error": "In our tests on 28 metals, its plasma frequencies missed the measured ones by 13% in the median and were mostly too high, most of all in the magnets Fe and FeSn, at 1.7 and 2.6 times the measured."}, "notes": ["BoltzTraP2 interpolated the bands from 396 irreducible k-points. The sums over the Fermi surface are at 300 K, without spin–orbit coupling. The plasma frequency is Drude's, unscreened. All electrons are taken to have one mean free path λ, which isn't calculated. Correlations that make electrons heavier are left out.", "These are the figures of the magnetic order that is given, and can change much with that order.", "The remaining notes are on the crystal's structure and ground state.", "r²SCAN puts the magnetic metals Cr, Fe and Co too low in energy beside many of their compounds, so one that has been made can seem unstable, most of all where that element is among its competing phases.", "r²SCAN can give a metal moments that are too large, or that the real one lacks, and can choose the wrong order."], "structure": {"cell": {"a": 4.828, "c": 23.691}, "sites": [["Hf", "3a", 0, 0, 0], ["Hf", "3a", 0, 0, 0.1289], ["Hf", "3a", 0, 0, 0.5117], ["Cr", "3a", 0, 0, 0.6322], ["Co", "3a", 0, 0, 0.3173], ["Co", "3a", 0, 0, 0.817], ["Co", "9b", 0.1668, 0.8332, 0.4007], ["Co", "9b", 0.1667, 0.8333, 0.9007]], "relaxed_in": "r²SCAN", "starting_structure": "a calculated one from the Alexandria database"}, "values": {"plasma_frequency_eV": 2.43, "rms_fermi_velocity_1e5_m_per_s": 1.77, "resistivity_times_mean_free_path_1e-16_ohm_m2": 16.9, "lowest_plasma_frequency_eV": 1.79, "highest_plasma_frequency_eV": 2.7, "resistivity_times_mean_free_path_along_best_axis_1e-16_ohm_m2": 14.7, "resistivity_times_mean_free_path_along_worst_axis_1e-16_ohm_m2": 24.4, "spin_polarisation_of_current_percent": 5}, "ground_state": {"method": "r²SCAN", "program": "dft", "energy_above_hull_meV_per_atom": 31, "magnetic_order": "ferromagnetic"}, "notes_on_the_results": {"notes": ["The plasma frequency is 2.70 eV in the ab plane and 1.79 along c, with a root mean square of 2.43.", "The resistivity times λ is 14.7 × 10⁻¹⁶ Ω m² in the ab plane and 24.4 along c, with a harmonic mean of 16.9.", "The mean plasma frequency is 1.77 eV for the majority spin and 1.67 eV for the minority spin, which add in squares. In these sums the two spins have 0.20 and 0.76 states per eV and atom, with root-mean-square velocities of 2.78 and 1.37 × 10⁵ m/s. With one relaxation time, the current's spin polarisation is 5%, in favour of the majority spin."]}, "run_times": {"this_property": ["r²SCAN single point with band energies, 6 runs (12 atoms, 784 k-points, spin-polarised): from 43 s (bands at 144 k-points) to 2.8 min (bands at 320 k-points) on 16 vCPUs, summing to 11 min.", "BoltzTraP2, band interpolation and Boltzmann transport, 3 runs (12 atoms, 20 bands): from 5 s (144 irreducible k-points) to 7 s (396 irreducible k-points) on 4 vCPUs (AMD EPYC), summing to 18 s.", "Together these used 3.0 vCPU-hours."]}}